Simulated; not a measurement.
{"formula": "CuPdPt2O6", "space_group": "Cmmm", "property": "magnetic moments under pressure", "method": {"name": "r²SCAN, from cells of slightly less and more volume with the shape and atoms relaxed, at 0 K", "program": "dft", "known_error": "In our tests of r²SCAN on three strongly magnetic metals, the net moment's fall with pressure was within 12% of the measured one in two of them, but three times too small in YFe₂, and in 29 crystals whose d ln m/d ln V was 1 or more, another meta-GGA found no magnetic order in half, and typically differed by a factor of two in the rest."}, "notes": ["The values leave out spin–orbit coupling.", "The remaining notes are on the crystal's structure and ground state.", "r²SCAN binds monovalent Cu in oxides too weakly against divalent Cu and the metal, by about 0.1 eV for each Cu atom in our test against measurement. So it makes Cu₂O unstable against CuO and Cu, though the real one is stable.", "Without a U, r²SCAN can turn an insulating oxide or halide with moments into a metal.", "r²SCAN can give a metal moments that are too large, or that the real one lacks, and can choose the wrong order."], "caution": "Some of these results are doubtful; see the notes after them.", "values": {"log_moment_slope_with_log_volume": -0.26, "hydrostatic_bulk_modulus_GPa": 214}, "structure": {"cell": {"a": 7.115, "b": 9.955, "c": 3.135}, "sites": [["Cu", "2a", 0, 0, 0], ["Pd", "2b", 0.5, 0, 0], ["Pt", "4f", 0.25, 0.25, 0.5], ["O", "4j", 0, 0.1451, 0.5], ["O", "8p", 0.2075, 0.371, 0]], "relaxed_in": "r²SCAN", "starting_structure": "a calculated one from the Open Quantum Materials Database"}, "ground_state": {"method": "r²SCAN", "program": "dft", "energy_above_hull_meV_per_atom": 4, "magnetic_order": "antiferromagnetic"}, "notes_on_the_results": {"notes": ["With 2% less and more volume (steps of 0.02 in ln V), and the shape and atoms relaxed, in the same magnetic order, the pressure changes by +4.49 and −4.09 GPa, which is a bulk modulus of 214 GPa. Each 1% of volume changes a by 0.39%, b by 0.29% and c by 0.32%.", "The integral of the spin density's size, which is 0.09 μB per atom, changes by +0.48% when squeezed and by −0.55% when stretched, so d ln m/d ln V is −0.26.", "In this method a strain lowers the structure's energy, so it is mechanically unstable, and these results are for it with its symmetry kept."]}, "run_times": {"this_property": ["r²SCAN relaxation in a fixed cell, 6 runs (20 atoms, 384 k-points, spin-polarised): from 34 s (1 step) to 63 s (4 steps) on 16 vCPUs (AMD EPYC), summing to 4.8 min."]}}